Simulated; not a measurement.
{"material": "amorphous SiO₂/largely crystalline HfO₂ with an oxide layer of 75% Zr and 25% Nd", "family": "dipole layers between amorphous silica and largely crystalline hafnia", "design": {"dopant": "Zr", "codopant": "Nd", "share": 25}, "added_cations_1e14_per_cm2": {"Nd": 1.81, "Zr": 5.44}, "method": "Learned potentials made this structure. NEP89 quenched the two films, and PET-MAD relaxed them, and then, with every mass set to 25 u, melted the middle of the stack at 5000 K, held it at 3200 K for 4.5 ps, cooled it to 1400 K in 9 ps and then to 100 K, and relaxed it. r²SCAN in our DFT code at 500 eV (PAW, Γ point, dipole correction) then relaxed it for up to 12 steps, towards 0.12 eV/Å. Atoms tagged 0 stayed where the potentials put them, and those tagged 2 moved as one body. The undoped stacks' and crystalline oxides' values were calculated beforehand in our DFT code, with the same PAW files. A threshold shift is the vacuum step of a blank, which is the same stack with a layer of HfO₂, less this stack's. The learned potential is poor for open 4f shells, so it melted La in place of Nd, and only the DFT relaxation tells the two apart. There Nd is trivalent, with its 4f electrons held in the core, so their levels are left out of the gap.", "check_against_measurements": "This method missed its check: for six elements, differences between mean shifts were 0.32 V off, where 0.25 was allowed and predicting no change gives 0.44. That supports a large change's direction, and not its size. The other quantities are unchecked. No measured shift was compared for Nd. No measured shift was compared for Zr.", "limits": "There is no silicon channel, gate metal or fixed charge, and the layer was put at the interface by hand. The potentials have no explicit long-range electrostatics. PET-MAD's energies favour large dipoles more than r²SCAN's do, so it probably exaggerates differences between layers. The slab's free faces can set its gap. The melt's height is fixed by an assumed volume for each oxide, which the added thickness mostly repeats.", "note": "This is one small glass. Its step scatters from glass to glass by 0.6 to 1.2 V, depending on the layer, so only the mean of many is a prediction. A state's shares are as our DFT code divides it among the atoms, and another division would give other shares.", "caution": "Some of these results are doubtful; see the notes after them.", "zero_of_the_shifts": "The blank only adds HfO₂ to HfO₂, which should shift nothing, yet its vacuum step lies 0.26 ± 0.05 V from that of the stack with no layer, for an unknown cause. So the zero of these shifts is unsure by about that much, and those from the blank were mostly more negative than the measured ones. This layer's mean shift is negative from the blank and positive from the stack with no layer, so the calculation doesn't show which way it moves a threshold.", "threshold_shift_of_all_cells_V": {"mean": -0.208, "standard_error": 0.073, "cells": 128, "mean_from_the_stack_with_no_layer": 0.056}, "r2SCAN": {"vacuum_step_hafnia_less_silica_eV": -0.76, "slab_gap_eV": 4.137, "highest_filled_state_shares": {"Si": 0.0, "O": 0.95, "Hf": 0.05, "Nd": 0.0, "Zr": 0.0}, "lowest_empty_state_shares": {"Si": 0.0, "O": 0.35, "Hf": 0.27, "Nd": 0.01, "Zr": 0.37}, "threshold_shift_V": -1.081, "largest_force_left_eV_per_angstrom": 0.109, "dopants": {"Nd": {"effective_coordination_number": 5.5, "oxygen_bond_angstrom": 2.416, "share_of_its_oxygens_on_Si": 0.62, "share_of_its_oxygens_on_Hf": 0.46}, "Zr": {"effective_coordination_number": 5.47, "oxygen_bond_angstrom": 2.098, "share_of_its_oxygens_on_Si": 0.28, "share_of_its_oxygens_on_Hf": 0.69}}, "Si_O_Si_bridges": 42, "oxygens_on_one_Si": 12, "O_O_bonds": 0}, "structure_from_the_learned_potentials": {"cell_angstrom": [10.5, 10.5, 29.0], "elements": "Si O O O O Si Si O O O Si O Si O O Si Si O Si Si O O O O O O O Si O O Si O O O O O O O Si O Si Si O O Si O Si O O O O Si O O O O Si O O O Si O O Si O O Si O O Si Si Si O O O O Hf O O Hf Hf O O O O O Hf O O O O O Hf O O O Hf O O O O O O Hf O O Hf Hf Hf O O O O O Hf O O Hf Hf Hf O O Hf O O Hf O O O O Hf Hf O O Hf O Hf O Hf Hf O Hf Hf O O Nd Zr O O Zr Zr O Zr O O O O O Zr Nd O O Zr O O O O", "tags": "11111010010010001101010101001101001111001001101010010010000111100101101111211121121112111212112221221111212212122111111222222121212211222212222211111111111111111111111", "positions_angstrom": [[6.649, 2.49, 12.228], [7.074, 6.242, 12.926], [2.972, 8.946, 10.771], [9.641, 9.798, 11.424], [6.861, 3.436, 13.552], [1.683, 9.349, 5.781], [9.076, 7.062, 9.398], [3.358, 4.165, 8.377], [4.925, 0.256, 5.539], [8.483, 8.548, 9.491], [9.61, 0.079, 5.965], [5.833, 0.377, 8.005], [3.795, 2.143, 11.266], [0.012, 7.313, 8.657], [5.95, 8.423, 5.209], [5.747, 9.278, 8.275], [8.358, 1.802, 9.869], [2.662, 3.197, 11.737], [7.364, 8.308, 6.053], [8.973, 8.745, 14.898], [2.105, 6.207, 7.624], [0.242, 3.891, 12.083], [8.967, 1.576, 5.787], [9.556, 4.922, 14.183], [4.511, 8.769, 7.33], [5.386, 8.723, 9.746], [7.072, 8.589, 7.637], [4.584, 9.181, 5.736], [9.926, 1.624, 10.326], [3.864, 0.666, 12.028], [1.116, 0.447, 8.086], [5.213, 2.804, 11.568], [8.209, 4.13, 6.478], [3.106, 8.949, 5.058], [2.664, 6.085, 18.081], [2.05, 5.792, 12.249], [7.589, 0.366, 10.146], [7.376, 8.635, 11.833], [8.014, 2.541, 6.709], [8.266, 6.064, 8.378], [8.172, 7.213, 12.312], [0.682, 6.831, 7.253], [0.907, 7.991, 6.174], [1.359, 0.284, 12.04], [8.216, 9.508, 10.727], [1.533, 2.036, 8.071], [0.252, 0.32, 10.856], [8.243, 2.182, 8.281], [1.525, 4.908, 9.939], [2.145, 10.183, 7.093], [6.48, 2.259, 6.302], [2.751, 9.941, 12.052], [10.131, 0.107, 7.523], [10.202, 5.732, 6.597], [6.748, 1.039, 12.985], [7.892, 6.78, 5.884], [8.597, 5.654, 6.828], [3.987, 2.076, 7.111], [8.492, 9.428, 5.646], [8.982, 6.622, 11.002], [1.619, 4.442, 11.492], [3.674, 6.57, 9.651], [7.666, 2.775, 10.967], [5.31, 1.259, 6.743], [0.48, 10.253, 5.087], [3.562, 1.87, 9.692], [3.064, 2.584, 8.309], [1.108, 10.35, 9.57], [4.698, 7.413, 11.938], [2.675, 5.5, 8.944], [4.183, 7.872, 10.483], [10.262, 3.616, 13.614], [5.625, 10.17, 15.757], [3.796, 2.13, 15.141], [2.063, 9.353, 22.128], [5.634, 10.436, 18.302], [7.069, 9.033, 17.588], [2.358, 6.164, 15.113], [9.061, 9.353, 22.127], [3.776, 6.822, 16.462], [2.147, 6.869, 19.886], [3.813, 9.027, 23.941], [4.018, 7.948, 20.06], [4.307, 4.795, 16.359], [0.577, 0.298, 16.616], [2.058, 1.38, 21.927], [2.938, 3.916, 15.101], [7.501, 2.41, 19.185], [3.767, 5.425, 20.257], [5.562, 4.101, 22.127], [5.597, 5.09, 18.476], [9.063, 4.105, 22.13], [5.647, 6.632, 19.764], [2.668, 3.034, 19.712], [3.812, 1.334, 23.881], [0.311, 6.586, 23.891], [3.814, 10.466, 22.41], [0.387, 5.799, 20.244], [7.312, 6.585, 23.886], [2.063, 4.104, 22.125], [0.259, 0.192, 20.319], [7.288, 0.139, 20.352], [3.864, 0.284, 20.252], [5.763, 1.324, 19.823], [0.315, 3.775, 23.94], [7.295, 5.539, 20.387], [5.562, 7.88, 23.517], [0.311, 10.468, 22.411], [4.752, 1.28, 16.614], [7.311, 3.775, 23.942], [2.145, 3.481, 17.024], [0.311, 9.028, 23.94], [9.06, 1.381, 21.93], [0.14, 2.094, 18.681], [3.601, 4.227, 18.444], [5.152, 7.853, 17.731], [9.36, 2.282, 13.549], [9.04, 0.991, 19.559], [9.029, 6.382, 19.602], [9.061, 7.881, 23.517], [9.063, 6.632, 21.933], [3.813, 6.584, 23.889], [5.561, 2.629, 23.516], [5.56, 1.38, 21.93], [0.312, 1.334, 23.883], [0.486, 2.228, 16.709], [7.31, 9.026, 23.941], [3.027, 0.665, 17.87], [5.56, 6.628, 21.933], [8.618, 10.205, 18.068], [9.062, 2.629, 23.516], [2.061, 7.882, 23.521], [7.356, 7.743, 19.101], [5.014, 2.602, 18.308], [0.312, 5.22, 22.418], [5.563, 9.351, 22.125], [3.813, 5.218, 22.415], [7.313, 1.334, 23.887], [0.748, 8.959, 17.291], [7.313, 5.217, 22.415], [2.061, 6.632, 21.936], [2.062, 2.63, 23.513], [7.313, 10.468, 22.413], [3.812, 3.776, 23.941], [1.01, 3.241, 14.668], [5.596, 9.462, 13.627], [1.977, 1.272, 19.688], [1.778, 8.759, 19.135], [9.035, 7.806, 13.556], [7.945, 1.737, 14.795], [6.101, 5.22, 14.313], [9.11, 2.69, 16.27], [7.009, 3.814, 17.68], [7.173, 5.071, 15.98], [4.929, 7.159, 14.754], [4.193, 4.834, 13.678], [6.507, 2.313, 16.238], [2.694, 8.554, 16.781], [3.287, 6.788, 13.373], [9.428, 5.942, 16.132], [8.482, 10.259, 14.725], [3.095, 9.032, 13.355], [3.78, 9.298, 18.563], [8.688, 4.982, 18.19], [10.049, 7.452, 18.134], [10.383, 8.321, 15.572], [7.85, 8.078, 15.936]]}, "structure_after_r2SCAN": {"cell_angstrom": [10.5, 10.5, 29.0], "elements": "Si O O O O Si Si O O O Si O Si O O Si Si O Si Si O O O O O O O Si O O Si O O O O O O O Si O Si Si O O Si O Si O O O O Si O O O O Si O O O Si O O Si O O Si O O Si Si Si O O O O Hf O O Hf Hf O O O O O Hf O O O O O Hf O O O Hf O O O O O O Hf O O Hf Hf Hf O O O O O Hf O O Hf Hf Hf O O Hf O O Hf O O O O Hf Hf O O Hf O Hf O Hf Hf O Hf Hf O O Nd Zr O O Zr Zr O Zr O O O O O Zr Nd O O Zr O O O O", "tags": "11111010010010001101010101001101001111001001101010010010000111100101101111211121121112111212112221221111212212122111111222222121212211222212222211111111111111111111111", "positions_angstrom": [[6.772, 2.502, 12.221], [7.272, 6.265, 12.993], [3.011, 8.934, 10.788], [9.718, 9.794, 11.399], [7.007, 3.459, 13.525], [1.683, 9.349, 5.781], [9.082, 7.062, 9.398], [3.358, 4.165, 8.377], [4.925, 0.256, 5.539], [8.474, 8.542, 9.506], [9.61, 0.079, 5.965], [5.833, 0.377, 8.005], [3.9, 2.159, 11.241], [0.012, 7.313, 8.657], [5.95, 8.423, 5.209], [5.747, 9.278, 8.275], [8.419, 1.804, 9.862], [2.814, 3.258, 11.718], [7.364, 8.308, 6.053], [9.29, 8.81, 14.818], [2.105, 6.207, 7.624], [0.383, 3.896, 12.074], [8.967, 1.576, 5.787], [9.891, 4.99, 14.23], [4.511, 8.769, 7.33], [5.412, 8.738, 9.745], [7.072, 8.589, 7.637], [4.584, 9.181, 5.736], [9.993, 1.613, 10.293], [3.955, 0.677, 11.995], [1.116, 0.447, 8.086], [5.338, 2.773, 11.535], [8.209, 4.13, 6.478], [3.106, 8.949, 5.058], [3.067, 6.149, 18.01], [2.17, 5.83, 12.256], [7.642, 0.376, 10.157], [7.469, 8.662, 11.891], [8.014, 2.541, 6.709], [8.266, 6.064, 8.378], [8.319, 7.247, 12.334], [0.682, 6.831, 7.253], [0.907, 7.991, 6.174], [1.439, 0.292, 12.032], [8.272, 9.521, 10.74], [1.533, 2.036, 8.071], [0.324, 0.323, 10.852], [8.243, 2.182, 8.281], [1.547, 4.931, 9.954], [2.145, 10.183, 7.093], [6.48, 2.259, 6.302], [2.836, 9.957, 12.054], [10.131, 0.107, 7.523], [10.202, 5.732, 6.597], [6.91, 1.045, 12.956], [7.892, 6.78, 5.884], [8.597, 5.654, 6.828], [3.987, 2.076, 7.111], [8.492, 9.428, 5.646], [9.054, 6.632, 10.995], [1.742, 4.48, 11.5], [3.694, 6.573, 9.634], [7.779, 2.804, 10.958], [5.31, 1.259, 6.743], [0.48, 10.253, 5.087], [3.594, 1.873, 9.682], [3.064, 2.584, 8.309], [1.16, 10.333, 9.559], [4.819, 7.433, 11.892], [2.675, 5.5, 8.944], [4.22, 7.868, 10.47], [10.493, 3.658, 13.633], [5.934, 10.296, 15.618], [4.114, 2.213, 15.063], [2.49, 9.453, 22.041], [6.031, 10.517, 18.201], [7.462, 9.118, 17.547], [2.647, 6.214, 15.132], [9.488, 9.453, 22.039], [4.138, 6.915, 16.404], [2.561, 6.947, 19.806], [4.24, 9.126, 23.853], [4.421, 8.035, 19.982], [4.697, 4.87, 16.212], [0.969, 0.372, 16.56], [2.485, 1.48, 21.839], [3.205, 3.971, 15.049], [7.903, 2.476, 19.116], [4.188, 5.51, 20.172], [5.989, 4.201, 22.039], [5.99, 5.166, 18.387], [9.49, 4.205, 22.043], [6.059, 6.704, 19.679], [3.051, 3.134, 19.626], [4.238, 1.434, 23.794], [0.738, 6.686, 23.804], [4.24, 10.566, 22.323], [0.807, 5.878, 20.155], [7.739, 6.685, 23.799], [2.49, 4.204, 22.038], [0.677, 0.269, 20.226], [7.701, 0.207, 20.262], [4.277, 0.368, 20.166], [6.179, 1.393, 19.738], [0.741, 3.875, 23.852], [7.709, 5.615, 20.291], [5.988, 7.98, 23.429], [0.738, 10.568, 22.324], [5.074, 1.36, 16.535], [7.737, 3.875, 23.854], [2.491, 3.564, 16.957], [0.738, 9.128, 23.852], [9.486, 1.481, 21.842], [0.525, 2.188, 18.62], [3.995, 4.298, 18.365], [5.536, 7.933, 17.649], [9.553, 2.352, 13.544], [9.454, 1.066, 19.483], [9.451, 6.436, 19.508], [9.488, 7.981, 23.43], [9.49, 6.732, 21.845], [4.24, 6.684, 23.801], [5.988, 2.729, 23.429], [5.986, 1.48, 21.843], [0.738, 1.434, 23.796], [0.795, 2.294, 16.648], [7.737, 9.126, 23.854], [3.417, 0.747, 17.803], [5.986, 6.728, 21.846], [9.027, 10.27, 17.993], [9.489, 2.729, 23.428], [2.488, 7.982, 23.433], [7.764, 7.811, 19.014], [5.398, 2.679, 18.251], [0.739, 5.32, 22.33], [5.99, 9.451, 22.037], [4.24, 5.318, 22.328], [7.739, 1.433, 23.8], [1.122, 9.021, 17.187], [7.739, 5.316, 22.327], [2.487, 6.732, 21.848], [2.489, 2.729, 23.425], [7.74, 10.567, 22.326], [4.238, 3.875, 23.853], [1.292, 3.24, 14.607], [5.678, 9.532, 13.528], [2.386, 1.361, 19.614], [2.171, 8.814, 19.032], [9.284, 7.855, 13.488], [8.176, 1.739, 14.767], [6.286, 5.226, 14.352], [9.388, 2.654, 16.255], [7.399, 3.866, 17.615], [7.492, 5.141, 15.936], [5.177, 7.255, 14.656], [4.39, 4.901, 13.587], [6.806, 2.416, 16.179], [3.079, 8.639, 16.691], [3.458, 6.802, 13.354], [9.638, 6.113, 16.09], [8.834, 10.324, 14.661], [3.251, 9.083, 13.356], [4.168, 9.372, 18.488], [9.102, 5.054, 18.09], [10.422, 7.524, 18.038], [10.711, 8.389, 15.476], [8.192, 8.146, 15.884]]}, "notes_on_the_results": {"known_limit": "Where our DFT code holds a lanthanide's 4f shell in the core, it uses pslibrary's PAW files with an added f projector. That projector was set by agreement with VASP, so a repeat in VASP isn't wholly independent. "}, "run_times": ["melt and quench of 2 cells with the learned potential PET-MAD, 64 runs (167 atoms): 2,151 to 5,577 s each on 4 vCPUs (AMD EPYC, Intel Xeon).", "r²SCAN relaxation in our DFT code, 128 runs (167 atoms): 138 to 775 s each on 16 vCPUs (AMD EPYC, Intel Xeon).", "HSE06 single point in our DFT code, 4 runs (167 atoms): 468 to 963 s each on 16 vCPUs (AMD EPYC, Intel Xeon)."]}